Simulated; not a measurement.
{"formula": "C10H18MnN2O8", "space_group": "P2_1/c", "property": "lattice thermal conductivity", "of": {"temperature_K": 300}, "method": {"name": "the phonons' Boltzmann equation with three-phonon, four-phonon and isotope scattering but none by spins, and wave-like tunnelling between branches, on forces from r²SCAN+rVV10", "program": "The DFT code, phono3py 4.13 and FourPhonon 1.3, with our own scripts for the force constants", "known_error": "In our tests near 300 K, some in PBEsol, crystals that were too anharmonic for this method or had imaginary modes came out at 0.3 to 4 times the measured value."}, "notes": ["An element's sites are numbered in the order in which the structure lists them.", "Wavevectors q are in the reciprocal axes of the conventional cell.", "The remaining notes are on the crystal's structure and ground state.", "Without a U, the gap in r²SCAN+rVV10 of a compound with moments on an open d shell can be several times too narrow.", "r²SCAN+rVV10 can choose the wrong magnetic order, or give one to a crystal that really has none."], "caution": "Some of these results are doubtful; see the notes after them.", "values": {"conductivity_W_per_m_K": null}, "structure": {"cell": {"a": 8.387, "b": 11.926, "c": 8.032, "beta": 115.36}, "sites": [["N", "4e", 0.4284, 0.2171, 0.0145], ["H", "4e", 0.1281, 0.663, 0.7503], ["H", "4e", 0.1207, 0.7136, 0.5635], ["H", "4e", 0.165, 0.2434, 0.9316], ["H", "4e", 0.3302, 0.125, 0.4063], ["H", "4e", 0.3097, 0.6834, 0.3063], ["H", "4e", 0.3781, 0.626, 0.5292], ["H", "4e", 0.4529, 0.5647, 0.3737], ["H", "4e", 0.4724, 0.665, 0.1086], ["H", "4e", 0.5376, 0.124, 0.6072], ["Mn", "2a", 0, 0, 0], ["C", "4e", 0.0102, 0.0351, 0.3864], ["C", "4e", 0.038, 0.5772, 0.9696], ["C", "4e", 0.2693, 0.1798, -0.0142], ["C", "4e", 0.4191, 0.6431, 0.4197], ["C", "4e", 0.4568, 0.1669, 0.4781], ["O", "4e", 0.0236, 0.0792, 0.2517], ["O", "4e", 0.0844, 0.6704, 0.9331], ["O", "4e", 0.1493, 0.6454, 0.6408], ["O", "4e", 0.2389, 0.0815, 0.0158]], "relaxed_in": "r²SCAN+rVV10", "starting_structure": "a measured one from the Crystallography Open Database"}, "ground_state": {"method": "r²SCAN+rVV10", "program": "dft", "energy_above_hull_meV_per_atom": 182, "magnetic_order": "antiferromagnetic"}, "notes_on_the_results": {"notes": ["The conductivity isn't settled, since at 300 K the calculated widths of its phonons are on average 67.9% of their frequencies, counting none as over 100%, and we trust this perturbation theory only up to 8%. Without four-phonon scattering, whose calculated rates are unsure once they are so high, the mean width would be 8.2%. The fitted force constants give no imaginary phonon.", "The mesh of phonons is too coarse for it. Much of the heat would pass by tunnelling between modes, which this method overestimates in a crystal of weakly bound layers, chains or molecules. The solution itself came to 4.62 W/(m K), as a mean over directions. That and the figures below may be far off, and count as no values. In our tests, crystals that were too anharmonic mostly came out at 0.4 to 0.9 times their measured conductivities, but CuI at 4 times. The force constants were fitted to the forces in 36 randomly displaced supercells, with Born charges found by perturbation theory with PBEsol+U, on the crystal as relaxed in that, with a U of 3.9 eV on Mn.", "By direction, the solution came to 4.65 W/(m K) along a, 4.03 along b and 5.62 along c, and its principal values are 4.03, 4.16 and 5.66. The lowest lies along b. The lowest isn't settled, since much of it is tunnelling between modes, which this method overestimates across weakly bound layers or chains. The middle principal value, 4.16, may be too high, since 100% of it is tunnelling between modes, which this method overestimates across weakly bound chains or molecules.", "The forces are those of the antiferromagnetic state that was calculated, at 0 K. Its spins then have less symmetry than the crystal, so the fit averages the force constants over their domains, and misses the harmonic forces by 0.4%. Heat that the spins carry is left out, and so is their scattering of phonons. That scattering would lower the lattice's part, above all where the spins are disordered. In our test at 300 K, MnF₂, MnO and MnTe, and NiO and Fe₂O₃ with a U, came out at 0.7 to 1.4 times their measured conductivities, but Cr₂O₃ at 3.4 times.", "The heat capacity is 1.84 MJ/(m³ K). In displacements as large as classical thermal motion's, the cubic forces are 14% of the harmonic ones. The strongest bonds set that figure, which says little of a loosely held atom. Over all the modes, most of which carry little heat, the phonons' widths are on average 67.9% of their frequencies, and would be 8.2% without four-phonon scattering. Four-phonon collisions make 57% of the scattering of those that carry the heat.", "Half of the heat is carried by phonons below 111 cm⁻¹, and nine tenths below 430, in a spectrum that reaches 3301 and whose widest gap runs from 1809 to 3022. Half is carried by free paths of over 0.27 nm, in modes that hold 1.4% of the heat capacity. Half is carried by phonons that are faster than 1.5 km/s, and half by those that live longer than 0.28 ps. These medians follow whichever modes still carry the heat, so more scattering can raise them.", "By frequency, in steps of 100 cm⁻¹ from zero, the shares of the heat are 49, 9, 7, 22, 6, 0, 1 and 3%, with 3% above 800. By branch, counted from the lowest at each wavevector, the first 6 carry 20, 16, 4, 1, 1 and 0%, and the other 228 together 58%.", "These are the 8 modes with the largest shares of the heat on this mesh of 45 wavevectors, each with its number of equivalent wavevectors, its frequency, speed and lifetime, and their joint share: branch 1 at q = (0, 0, 1/5), ×2, 18 cm⁻¹, 2.2 km/s, 2.0 ps, 16.7%; branch 2 at q = (1/3, 0, −1/5), ×2, 37 cm⁻¹, 2.3 km/s, 0.65 ps, 10.1%; branch 2 at q = (0, 1/3, 0), ×2, 22 cm⁻¹, 2.1 km/s, 0.44 ps, 4.0%; branch 69 at q = (1/3, 1/3, 0), ×4, 353 cm⁻¹, 1.7 km/s, 0.31 ps, 2.0%; branch 69 at q = (0, 1/3, 1/5), ×4, 347 cm⁻¹, 1.5 km/s, 0.38 ps, 1.8%; branch 3 at q = (1/3, 0, 1/5), ×2, 42 cm⁻¹, 1.2 km/s, 0.79 ps, 1.8%; branch 81 at q = (1/3, 1/3, 1/5), ×4, 395 cm⁻¹, 1.6 km/s, 0.29 ps, 1.5%; branch 1 at q = (1/3, 1/3, 0), ×4, 32 cm⁻¹, 1.6 km/s, 0.13 ps, 1.4%. The modes nearest Γ also stand for the longer waves that the mesh misses, so their shares, and those of the lowest frequencies, depend on the mesh. The four-phonon rates are sampled at random, so the lifetime and share of a mode that is scattered mostly that way can be far off.", "It would be 3% higher without four-phonon scattering, the same with one isotope of each element, and the same by relaxation times, which treat every collision as resisting the flow. Tunnelling between modes gives 100% of it, or 4.6 W/(m K), which is left out of the shares of the heat above. In grains of 100 nm, whose walls scatter every phonon, it is 4.62 W/(m K), or 100% as much. That includes 4.6 W/(m K) of tunnelling, which was calculated again with the walls' scattering added to the modes' widths. Of the heat in those grains, tunnelling aside, half is carried below 117 cm⁻¹ and nine tenths below 430, and the lowest three branches carry 39%. Tunnelling isn't calculated again for the mean values without four-phonon scattering and with one isotope of each element, but is held at 4.6 W/(m K).", "By the fitted force constants, the lowest optical mode at Γ is 43 cm⁻¹, with 46% of its kinetic energy on C (14% on C5 and 11% on C4), 31% on O (13% on O2 and 11% on O1) and 12% on H; and the lowest mode of the waves that double the cell, at q = (0, 1/2, 0), is 29 cm⁻¹, with 38% of its kinetic energy on C, 36% on O (12% on O2) and 10% on Mn. Under 40 cm⁻¹ the fit can be off by tens of cm⁻¹, and can hide a weak instability. A mode can be low because its atoms are heavy, so these shares needn't show which atom is held most loosely.", "At 300 K its phonons are strongly damped. Heat then also shifts their frequencies, which is left out, and can change the value by a third or more. The widths and the four-phonon share may be too high, and the conductivity too low, since the crystal has stiff bonds, with phonons up to 3301 cm⁻¹, and where such bonds swing, as in a molecular ion, this method can overstate four-phonon scattering. Hydrogen's zero-point motion is large, and its effect on the force constants is left out. In our test, r²SCAN gave LiH 1.5 times its measured conductivity, and NaH 3 times a pressed pellet's.", "In its harmonic spectrum, by frozen waves, a mode at Γ or on the zone's boundary is too soft, beside the calculation's noise, to be sure of its frequency or that it's real.", "The remaining notes are on the crystal's structure and ground state.", "The crystal's relaxation moved far from the starting structure.", "The spins lie 7.2 Å or more apart and hardly couple, so they would be paramagnetic at all but the lowest temperatures."]}, "run_times": {"this_property": ["Drawing of randomly displaced supercells: 64 s on 4 vCPUs (AMD EPYC).", "r²SCAN+rVV10 single point, 40 runs (spin-polarised): from 36 s (468 atoms, 1 k-point) to 9.2 min (780 atoms, 2 k-points) on 16 vCPUs, summing to 2.1 h.", "PBEsol+U single point (156 atoms, 12 k-points, spin-polarised): 40 s on 16 vCPUs (Intel Xeon).", "PBEsol+U relaxation, 2 runs (156 atoms, spin-polarised): 82 s (24 k-points, 2 steps) and 6.7 min (12 k-points, 14 steps) on 16 vCPUs (Intel Xeon).", "PBEsol+U single point with band energies, 2 runs (156 atoms, 24 k-points, spin-polarised): 4.7 min (bands at 50 k-points) and 4.9 min (bands at 29 k-points) on 16 vCPUs (Intel Xeon).", "PBEsol+U DFPT permittivity and Born charges with their ground state (156 atoms, 12 k-points, further k-points of its own for the field's response, spin-polarised): 4.9 min on 16 vCPUs (Intel Xeon).", "phono3py and FourPhonon, phonon Boltzmann transport with three-phonon scattering and randomly sampled four-phonon processes, after a fit of force constants to given forces (78 atoms, 45 three-phonon q-points): 53 min on 16 vCPUs (Intel Xeon).", "Together these used 54 vCPU-hours."]}}